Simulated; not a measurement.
{"formula": "Ba2PtZn3", "space_group": "Fmmm", "property": "electric field gradients and quadrupole couplings", "method": {"name": "r²SCAN", "program": "dft", "known_error": "These runs use's own PAW data, which differ from the ground state's."}, "notes": ["The gradients are for atoms at rest. Vzz is the tensor's principal value of largest size. A coupling is the size of eQVzz/h, for the isotope's tabulated quadrupole moment Q (Stone, IAEA, INDC(NDS)-0833, 2021). A site's number counts its element's sites in the structure's order.", "Spin–orbit coupling is left out, which can move the gradients at and beside Pt. In our tests it moved some heavy elements' by next to nothing, and Bi's in Bi₂Se₃ by over half.", "We haven't compared a gradient at Pt with measurement, so the known error doesn't cover it."], "caution": "Some of these results are doubtful; see the notes after them.", "values": {"sites": {"Ba1": {"Vzz_1e21_V_per_m2": -7.96, "asymmetry": 0.6, "isotope": "137Ba", "quadrupole_coupling_size_MHz": 45.4, "highest_NQR_line_MHz": 24.0}, "Ba2": {"Vzz_1e21_V_per_m2": -6.01, "asymmetry": 0.5, "isotope": "137Ba", "quadrupole_coupling_size_MHz": 34.3, "highest_NQR_line_MHz": 17.8}, "Pt": {"Vzz_1e21_V_per_m2": 21.6, "asymmetry": 0.34, "Vzz_axis": "along a"}, "Zn1": {"Vzz_1e21_V_per_m2": 9.25, "asymmetry": 0.05, "isotope": "67Zn", "quadrupole_coupling_size_MHz": 27.3, "highest_NQR_line_MHz": 8.18}, "Zn2": {"Vzz_1e21_V_per_m2": 7.92, "asymmetry": 0.28, "isotope": "67Zn", "quadrupole_coupling_size_MHz": 23.4, "highest_NQR_line_MHz": 6.9}}}, "structure": {"cell": {"a": 9.132, "b": 9.164, "c": 15.494}, "sites": [["Ba", "8f", 0.25, 0.25, 0.25], ["Ba", "8g", 0.2433, 0, 0], ["Pt", "8i", 0, 0, 0.1641], ["Zn", "8i", 0, 0, 0.3292], ["Zn", "16m", 0, 0.2469, 0.0854]], "relaxed_in": "r²SCAN", "starting_structure": "a calculated one from the Alexandria database"}, "ground_state": {"method": "r²SCAN", "program": "dft", "energy_above_hull_meV_per_atom": 46, "magnetic_order": "none"}, "notes_on_the_results": {"notes": ["By Löwdin's projections in the DFT code, Pt's d orbitals hold 9.31 electrons, and dxy + dx²−y² − (dxz + dyz)/2 − dz² is −0.01, with z along the axis of Vzz. These counts move charge from anions to cations, so they compare only between sites with like neighbours, and to about 0.03 electron. A positive imbalance makes Vzz more positive, but uneven p orbitals, which aren't counted, often outweigh it.", "The gradient at Pt is what is left of large parts that cancel.", "At Ba1, Ba2, Zn1 and Zn2, a coarser mesh of k-points may change the gradient by up to a quarter, or by 0.04 × 10²¹ V/m² where it is small."]}, "run_times": {"this_property": ["r²SCAN single point with electric field gradients (12 atoms, 600 k-points): 75 s on 4 vCPUs (Intel Xeon).", "r²SCAN single point with electric field gradients on a coarser k-mesh as a check (12 atoms, 288 k-points): 73 s on 4 vCPUs (Intel Xeon).", "r²SCAN single point (12 atoms, 288 k-points): 19 s on 16 vCPUs (AMD EPYC).", "Together these used 15 vCPU-minutes."]}}